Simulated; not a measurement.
{"formula": "Zr6CoZn", "space_group": "I4/mmm", "property": "magnetocrystalline anisotropy and orbital moments", "method": {"name": "r²SCAN with spin–orbit coupling, in the projected form, by second variation, summed by tetrahedra", "program": "dft", "known_error": "On 20 ferromagnetic metals in our tests, given their measured structures and orders, it had the measured easy direction for 16 and the anisotropy constant within a factor of two for 10, but another order can reverse its sign. r²SCAN has no unique form for spins that can tilt. On 60 random magnets with small cells, in the DFT code but with smearing, older PAW data and coarser k-meshes, the spin–orbit part in its multicollinear form, which we trust less, differed from the projected form's by a median of 21%, and had the other sign for 6. In the projected form, second variation came within 10% of self-consistent runs for 56 of the 58 of those that had both."}, "notes": ["The anisotropy is for 0 K, and includes the dipolar energy. We haven't tested the orbital moments against measurements.", "An element's sites are numbered as they come in the structure.", "The remaining notes are on the crystal's structure and ground state.", "r²SCAN puts the magnetic metals Cr, Fe and Co too low in energy beside many of their compounds, so one that has been made can seem unstable, most of all where that element is among its competing phases.", "r²SCAN can give a metal moments that are too large, or that the real one lacks, and can choose the wrong order."], "caution": "The crystal's structure or ground state is in some doubt; see the notes after the results.", "structure": {"cell": {"a": 4.581, "c": 15.573}, "sites": [["Zr", "4e", 0, 0, 0.25], ["Zr", "8g", 0, 0.5, 0.1086], ["Co", "2a", 0, 0, 0], ["Zn", "2b", 0, 0, 0.5]], "relaxed_in": "r²SCAN", "starting_structure": "a calculated one from the Alexandria database"}, "values": {"anisotropy_constant_MJ_per_m3": -0.041, "anisotropy_energy_meV_per_magnetic_atom": -0.042, "easy_plane_at_right_angles_to": "c", "direction_is_clear_of_the_k_point_error": true, "spin_magnetisation_T": 0.08, "orbital_moments_μB": {"spins along c": {"Zr1": -0.003, "Zr2": -0.003, "Co": 0.063}, "spins along a": {"Zr1": -0.001, "Zr2": -0.004, "Co": 0.064}}}, "ground_state": {"method": "r²SCAN", "program": "dft", "energy_above_hull_meV_per_atom": 43, "magnetic_order": "ferromagnetic", "kind_of_order_is_decided_in_this_method": false}, "notes_on_the_results": {"notes": ["Spin–orbit coupling is added to the collinear state by second variation. In r²SCAN the spin moments within atomic spheres are Zr1 −0.04, Zr2 −0.04, Co 1.66 μB.", "The spins lie in the plane at right angles to c. Along c they cost 0.042 meV per magnetic atom more, so K = −0.041 MJ/m³, to within about 0.002 from the k-points and how they are summed.", "In meV per magnetic atom, the energy along a less that along c is made of −0.0398 from spin–orbit coupling in second variation with smearing, +0.0003 from removing the smearing and −0.0027 from the dipolar fields between the atoms (without a sample's shape). Half the change in each element's spin–orbit energy is Zr −0.0203, Co −0.0237, Zn +0.0046. That splits what two elements cause together equally between them, and would add up to the first part if second order were exact.", "Orbital moments are means over a site's atoms, projected on orthogonalised (Löwdin) atomic orbitals, in second variation, and positive where parallel to the atom's spin.", "The anisotropy field 2|K|/M would be 1.30 T, but no field, magnetic hardness or energy product is given as a value where μ₀M is under 0.2 T.", "The dipolar part is summed over the spin density of the run without spin–orbit coupling. It leaves out each atom's field on itself, taking an atom to be all the points that lie nearest to it. With touching spheres as the atoms, it would be −0.0031 meV per magnetic atom, in place of −0.0027.", "In its projected form, r²SCAN sees the spin density only along the direction that is being tested, so a tilt of the spins away from that direction has no exchange field.", "The finest k-mesh has 1,944 points. The directions' energies are summed on it by tetrahedra, which have no smearing but converge more slowly with the k-mesh. The density, the spin and orbital moments and the elements' shares have a Gaussian smearing of 0.1 eV. The PAW data and the cutoff, of 561 eV, are the defaults of the DFT code.", "The remaining notes are on the crystal's structure and ground state.", "The magnetic order is undecided, since the lowest states are too close to rank with confidence."]}, "run_times": {"this_property": ["r²SCAN single point (8 atoms, 243 k-points, spin-polarised): 25 s on 4 vCPUs (Intel Xeon).", "NumPy and SciPy, dipolar sum over the spin density: 7 s on 4 vCPUs (Intel Xeon).", "r²SCAN single point with force-theorem magnetic anisotropy, continued from the converged state (8 atoms, 243 k-points, 1,944-point k-mesh for the non-self-consistent bands, spin-polarised): 2.7 min on 4 vCPUs (Intel Xeon).", "Together these used 13 vCPU-minutes."]}}